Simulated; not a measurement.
{"step": "SiH3N(C(CH3)(NCH(CH3)2))(CH(CH3)2)* → iPr-amd* + SiH3*", "abbreviations": {"iPr-amd": "N,N'-diisopropylacetamidinate, C8H17N2"}, "face": "NiSi₂(111)", "about": "Part of a network of reactions for the thermal atomic layer deposition of NiSi2 on itself. The slab was cut from the crystal at rev-vdW-DF2's lattice (a = 5.437 Å), and is 10.9 Å thick, with its lowest 50% of atoms held and Si outermost. In rev-vdW-DF2 it had the lowest surface energy of 18 endings of 9 low-index faces that aren't polar, each in its smallest cell, at chemical potentials midway between those of the film's equilibria with its two neighbouring solids. In rev-vdW-DF2's tests of this slab with Cl, CO and an adatom, a finer k-mesh than the energies' moved an energy of adsorption by up to 0.02 eV (2.5%), a wider cell (where the site was the same) by 0.009 eV (1.1%), and more held layers by 0.01 eV (1.2%), where the percentages are of those energies' mean size.", "method": "Plane-wave PAW DFT in our DFT code. rev-vdW-DF2 made the structures and vibrations, from starts that learned potentials proposed, and r²SCAN+rVV10, optB88-vdW and RPBE are single points on those structures. optB88-vdW is close kin to rev-vdW-DF2, so their agreement shows little, and RPBE has no dispersion, so it binds large fragments too weakly. A star marks what is adsorbed. Each fragment is alone in its cell on a clean face, where a film that grows is crowded and rough. Energies are electronic, with no zero-point energy unless they say so. The slab is Ni48Si96, with its lowest 72 atoms held, in a cell of 1.54 nm² by 30 Å, with a dipole correction. Its k-mesh is 2×2 shifted for structures and 2×2 shifted for energies, which are extrapolated from a Gaussian smearing of 0.2 eV. Each energy had a search for lower electronic states. rev-vdW-DF2's also tested for a magnet, and the other methods have spin only where it found one. Wavenumbers are with the slab held still, so by the reduced mass the stretch of a bond to one of its atoms is too low, by up to about half where that atom is much the lighter. Reactants and products are each at their lowest found, and apart, from runs that aren't among those timed here. For a metal complex that any cycle doses, a whole silane, H2, O2, O3 and N2O, that is only among the forms in which it lands from the gas. Free molecules and solids were relaxed in rev-vdW-DF2 too, in cells and meshes of their own, and each method has one cutoff for them and the slab. Atoms count as bonded within 1.22 times the sum of their covalent radii plus 0.1 Å, and hollows of different stacking aren't told apart.", "search": "The learned potential PET-MAD began 18 scans and 40 guesses with the bonds half made, and refined the lowest, which it also tried at 24 other places. Another learned potential climbed from 32 copies of the lowest tops. DFT tried 3 of the lowest paths, and a lower one may exist. Moves between sites and conformers are taken to be faster than the step. One calculator jumped between all these structures, which is the likely cause of any warning on its trajectory's energy.", "known_errors": ["Against 15 barriers of small molecules on Ru, Rh, Ir and NiAl, derived from measurements (three are those of functionals that match molecular beams, one of them RPBE), the mean absolute error was 0.41 eV (46% of the mean size) in rev-vdW-DF2, 0.50 (55%) in r²SCAN+rVV10, 0.35 (39%) in optB88-vdW and 0.16 (18%) in RPBE. On average rev-vdW-DF2 put the 7 from the gas 0.56 eV (77%) too low, the 5 splittings on the surface 0.29 eV (31%) too low and the 3 recombinations 0.28 eV (22%) too high. In rev-vdW-DF2, 29 differences between them of over 0.2 eV (0.87 on average) were 58% off, and 86% had the right sign. So rev-vdW-DF2 missed our pass mark (0.2 eV and 25%, with differences under 50% off and 85% right in sign). RPBE met it. Trends between faces are barely tested. No measured case had a halogen, a precursor or a large ligand, or was on Mo or a silicide.", "A random 162 steps were searched again on PET-MAD alone, about three times as hard and from another seed. In rev-vdW-DF2 its top was over 0.1 eV lower (about 14% of a typical barrier) in 24, and that much higher in 11. Only 10 of the lower ones were converged saddles that lead to the products, and those were at most 0.5 eV lower.", "As a test of the program alone, VASP made r²SCAN+rVV10 single points on the same structures for 1099 steps of smaller fragments without spin. Its barriers differed from our DFT code's by a mean 0.004 eV (0.6% of their mean size), and by at most 0.03."], "outcome": "The top is a saddle that was converged on DFT's forces, with a negative curvature along its mode. DFT relaxations from its two sides gave the structures before and after it. Those could stop at 0.05 eV/Å, so either may be a shelf and no true minimum.", "top_above_the_reactants_eV": {"rev-vdW-DF2": 0.34, "r²SCAN+rVV10": 0.26, "optB88-vdW": 0.41, "RPBE": 0.83, "range": "0.57 eV, 124% of their mean size (0.15 eV without RPBE)"}, "top_above_the_free_molecule_eV": {"rev-vdW-DF2": -0.31, "r²SCAN+rVV10": -0.42, "optB88-vdW": -0.44, "RPBE": 1.56, "range": "2.00 eV, 293% of their mean size (0.13 eV without RPBE)", "signs": "differ, but only by RPBE's"}, "reaction_energy_eV": {"rev-vdW-DF2": -1.09, "r²SCAN+rVV10": -1.32, "optB88-vdW": -1.03, "RPBE": -0.8, "range": "0.52 eV, 49% of their mean size (0.29 eV without RPBE)", "signs": "agree"}, "rates": {"about": "By transition-state theory, at kT/h over the highest in free energy of the top and the two sides, with no tunnelling, diffusion or count of equivalent paths. Where two fragments meet, a constant is per site, and is to be multiplied by both coverages. The adsorbate's atoms vibrate harmonically on a rigid slab, with imaginary modes and those under 50 cm⁻¹ raised to that, which understates the entropy of what is loosely bound.", "°C": [200, 300, 400], "forward": {"rev-vdW-DF2_zero_point_change_to_the_top_eV": -0.01, "rev-vdW-DF2_prefactor_over_the_top_at_300_°C_per_s": "9.4e+10", "log10_rate_constant_per_s": {"rev-vdW-DF2": [7.5, 8.1, 8.5], "r²SCAN+rVV10": [8.3, 8.8, 9.1], "optB88-vdW": [6.7, 7.4, 7.9], "RPBE": [2.3, 3.8, 4.8], "range": [6.0, 5.0, 4.3], "range_without_RPBE": [1.6, 1.4, 1.2]}}, "backward": {"rev-vdW-DF2_zero_point_change_to_the_top_eV": 0.0, "rev-vdW-DF2_prefactor_over_the_top_at_300_°C_per_s": "1.7e+11", "log10_rate_constant_per_s": {"rev-vdW-DF2": [-3.9, -1.3, 0.5], "r²SCAN+rVV10": [-5.5, -2.6, -0.6], "optB88-vdW": [-4.1, -1.4, 0.4], "RPBE": [-6.1, -3.1, -1.0], "range": [2.2, 1.8, 1.5], "range_without_RPBE": [1.6, 1.3, 1.1]}}, "from_the_gas": {"about": "Of an ideal gas that is trapped at every collision, and then either leaves or takes this step, on 15 sites a nm².", "collisions_per_site_and_s_at_10_Pa": [6200.0, 5600.0, 5200.0], "log10_chance_per_collision": {"rev-vdW-DF2": [-4.4, -4.9, -5.2], "r²SCAN+rVV10": [-3.3, -3.9, -4.4], "optB88-vdW": [-3.0, -3.7, -4.2], "RPBE": [-24.3, -21.3, -19.2], "range": [21.3, 17.6, 15.0], "range_without_RPBE": [1.4, 1.2, 1.0]}}}, "in_rev-vdW-DF2": {"apart": {"SiH3N(C(CH3)(NCH(CH3)2))(CH(CH3)2)*": "no bond to the slab", "iPr-amd*": "N to 1 Si (×2)", "SiH3*": "Si to 1 Si"}, "along_the_path": {"before": {"eV_against_the_top_on_the_structures_mesh": -0.34, "parting_N17–Si18_Å": 1.81, "bonded": "N to 1 Si"}, "top": {"eV_against_the_top_on_the_structures_mesh": 0.0, "parting_N17–Si18_Å": 1.99, "bonded": "N to 1 Si; Si to 1 Si"}, "after": {"eV_against_the_top_on_the_structures_mesh": -1.22, "parting_N17–Si18_Å": 4.02, "bonded": "N to 1 Si (×2); Si to 1 Si"}}, "at_the_top": {"bonds_to_the_slab_Å": {"N6–Si(s)": [1.86], "Si18–Si(s)": [2.6]}, "own_bonds_Å": {"C1–C5": 1.51, "C5–N6": 1.37, "N6–C7": 1.5, "C7–C9": 1.53, "C7–C13": 1.54, "C5–N17": 1.33, "N17–Si18": 1.99, "Si18–H19": 1.53, "Si18–H20": 1.52, "Si18–H21": 1.5, "N17–C22": 1.5, "C22–C24": 1.53, "C22–C28": 1.53}, "bader_charge_e": -0.4, "bader_charges_e": {"C1": 0.01, "C5": 0.99, "N6": -1.36, "C7": 0.3, "C9": 0.02, "C13": 0.01, "N17": -1.27, "Si18": 2.37, "C22": 0.32, "C24": 0.01, "C28": -0.01}, "work_function_eV": {"clean": 4.74, "with_it": 3.84}, "largest_move_of_a_slab_atom_Å": 0.22, "wavenumbers_cm-1": "155i 46 53 61 75 109 119 129 158 172 184 200 209 225 231 247 252 269 284 307 315 365 378 421 423 468 478 512 532 578 654 699 781 803 808 866 892 897 908 914 928 935 985 1006 1013 1069 1093 1099 1116 1128 1147 1155 1273 1283 1288 1319 1344 1352 1356 1368 1371 1399 1413 1420 1427 1432 1433 1435 1444 1447 1454 1462 1475 1895 1969 2061 2888 2902 2934 2941 2942 2945 2979 2998 3001 3003 3006 3007 3018 3029 3031 3036 3108", "structure_Å": "C1 0.00 0.00 4.12; H2 0.38 0.98 3.81; H3 0.76 -0.47 4.76; H4 -0.88 0.15 4.74; C5 -0.27 -0.88 2.93; N6 0.76 -1.10 2.05; C7 2.19 -1.14 2.54; H8 2.76 -1.32 1.61; C9 2.41 -2.36 3.42; H10 2.11 -3.28 2.89; H11 1.84 -2.31 4.36; H12 3.48 -2.45 3.67; C13 2.79 0.14 3.13; H14 3.88 0.10 2.98; H15 2.62 0.26 4.20; H16 2.43 1.04 2.61; N17 -1.46 -1.46 2.76; Si18 -1.48 -3.43 2.48; H19 -2.36 -4.68 2.38; H20 -1.29 -3.50 3.99; H21 -0.13 -3.73 1.90; C22 -2.61 -1.03 3.61; H23 -2.32 -1.16 4.66; C24 -3.02 0.43 3.36; H25 -3.61 0.50 2.43; H26 -2.17 1.12 3.27; H27 -3.66 0.77 4.19; C28 -3.83 -1.93 3.36; H29 -3.66 -2.97 3.65; H30 -4.66 -1.56 3.97; H31 -4.14 -1.89 2.31; Si(s) 0.73 -1.17 0.20; Si(s) -2.43 -3.06 0.09"}}, "notes": ["SiH3N(C(CH3)(NCH(CH3)2))(CH(CH3)2)* is taken as it lands from the gas, with no full bond from its Si to the slab. A form with one may be much lower, and may be the one in which it lands on another face.", "Whatever has over nine atoms other than H is in a wider cell than the rest. Each energy is taken against its own cell's clean slab.", "In RPBE the reactant lies above the free molecule at this structure, so that method's rates here mean little."], "run_times": ["a search for a fragment's poses with the learned potential PET-MAD (175 atoms): 1,670 s on 16 vCPUs (AMD EPYC).", "a search for a step's saddles with the learned potential PET-MAD (175 atoms): 5,371 s on 16 vCPUs (Intel Xeon).", "rev-vdW-DF2 search for a saddle and its ends in our DFT code, with the learned potential PET-MAD choosing the steps, 2 runs (175 atoms): 2,933 to 3,433 s each on 16 vCPUs (AMD EPYC, Intel Xeon).", "rev-vdW-DF2 relaxation of a slab in our DFT code (144 atoms): 56 s on 16 vCPUs (AMD EPYC).", "rev-vdW-DF2 single point on a slab in our DFT code, with a search for lower electronic states, 3 runs (144 to 175 atoms): 43 to 827 s each on 16 vCPUs (AMD EPYC, Intel Xeon).", "r²SCAN+rVV10 single point on a slab in our DFT code, with a search for lower electronic states, 2 runs (144 to 175 atoms): 229 to 302 s each on 16 vCPUs (AMD EPYC).", "optB88-vdW single point on a slab in our DFT code, with a search for lower electronic states, 2 runs (144 to 175 atoms): 49 to 86 s each on 16 vCPUs (AMD EPYC, Intel Xeon).", "RPBE single point on a slab in our DFT code, with a search for lower electronic states, 2 runs (144 to 175 atoms): 35 to 46 s each on 16 vCPUs (AMD EPYC).", "searches for saddles and their ends with a learned potential, and not DFT (175 atoms): 48 s on one shared H100.", "rev-vdW-DF2 force constants of an adsorbate by finite differences in our DFT code, 6 runs (175 atoms): 1,224 to 2,973 s each on 16 vCPUs (AMD EPYC, Intel Xeon)."]}